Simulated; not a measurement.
{"material": "ZrO2 with Gd on 6.25% of the cation sites and compensating vacancies on 1.56% of the O sites, as a (001) film at +3% biaxial strain", "series": ["Fluorite oxides with 2 Gd on cation sites and 1 anion vacancy, in a cell of 32 formula units, as a (001) film at +3% strain: the host changes", "ZrO2 with 2 X on cation sites and 1 anion vacancy, in a cell of 32 formula units, as a (001) film at +3% strain: the element X changes", "ZrO2 with 2 Gd on cation sites and 1 anion vacancy, in a cell of 32 formula units, as a (001) film: the strain changes"], "method": "Plane-wave PAW DFT in our DFT code, with static nuclei, in a neutral periodic cell of 32 formula units, Zr30Gd2O63. Structures were searched with the learned potential PET-MAD, which also proposed the steps, and relaxed on r²SCAN+rVV10's forces at the k-point (¼, ¼, ¼). Values in r²SCAN, PBEsol and LDA are each relaxed again in that functional, on its own lattice, and HSE06's are single points on the r²SCAN+rVV10 structures. Energies, gaps and charges are taken on four k-points that include Γ, after a search for lower electronic states, which also tries spin in the main method, and in the others if the gap is narrow. A gap is between the last filled and the first empty level there, a defect's included. The smooth cutoff is centred at 570 eV, or 510 eV in HSE06. The film is a bulk cell with no surfaces, whose plane is held at this strain from the same composition's stress-free polar phase (positive is tensile). It can stretch and shear out of that plane. The polar phase's long axis is a, its polar and spacer layers alternate along b, and its polar axis is c. Space groups are those of the pure oxides. The starting state was tested for a plateau by relaxing its atoms further, towards 0.001 eV/Å, and then its cell if they moved, and any fall of over 0.5 meV per formula unit was kept. The reversed states and any minimum on a route weren't tested so. The cations are in one fixed quasi-random arrangement. The 4f shell of Gd is held in the core. Coordinations are Hoppe's effective ones, with their weighted bond lengths. The dopants' and vacancies' sites aren't searched again in the reversed state, so it can differ in energy. Uniform reversal is a climbing elastic band on which the rows of anions along c are held in step, as is the ions' net shift along a and b. The atoms are otherwise free. A barrier is its top over the starting state. That top wasn't tested for a second unstable direction, so a lower way may lie beside it. The polarisation is half the charge that a reversal moves along c, by Berry phases. Those phases, and the images' and the reversed state's energies, are at (¼, ¼, ¼). The steepest slope is the field along c at which the band's own path would run downhill throughout. Nothing is relaxed in a field, so it only estimates the intrinsic coercive field. Real films switch by nuclei and moving walls, at lower fields. The free path holds no atoms, and its barrier depends on the cell's size. It was searched with PET-MAD, on which its way between the saddles rests. The other methods have only the saddle that is highest in the main one.", "known_errors": ["The checks against measurements give mean differences, for r²SCAN+rVV10 unless another method is named. Our marks were set beforehand. A value's is in brackets, and changes between compositions or stresses have to be within 50% of their size, with 80% going the right way.", "The polarisation by the tetragonal route, against spontaneous ones inferred from Y-doped HfO2 films: 12% off on 3 values (mark 20%). This met our marks.", "That polarisation, against √3 times the remanent one of (111) HfO2 films with Ce, Y or Zr: 2.1 times as large on 5 values (mark 20%); the changes are 46% off; 2 of 2 go the right way. This missed our marks. A remanent value counts only the part of a film that is polar and switches.", "The steepest slope of a uniform reversal's energy against its polarisation, on the route where it's least, against the coercive fields along c of (111) HfO2 films with Ce, Y or Zr: 7.7 times as large on 5 values (mark 50%). This missed our marks. Films switch by nuclei and moving walls.", "Barriers have no measured values. Other dopants weren't checked, nor the effects of vacancies or strain.", "VASP's r²SCAN+rVV10 differs by 4% on 22 barriers (of 74 meV per formula unit on average).", "In undoped crystals, on 24 barriers (of 106 meV per formula unit on average), the differences from the RPA are 5% for r²SCAN+rVV10, 7% for r²SCAN, 5% for PBEsol, 9% for LDA and 12% for HSE06.", "The free path is searched twice, the second time harder, and the lower sound one is kept. ", "Our DFT code warns that the Berry phases' mesh is coarse, but 2×2×4 k-points changed 15 polarisations by 0.3% at most.", "Another quasi-random arrangement of the dopants changed 48 uniform barriers by 11% on average, and 37 meV per formula unit at most."], "doubts": ["Some of these results are doubtful; see the notes after them."], "starting_state": {"r²SCAN+rVV10": {"a_b_c_A": [5.435, 5.24, 5.037], "angles_deg": [89.6, 89.6, 90.0], "volume_per_cation_site_A3": 35.87, "by_element": {"Gd": {"coordination": 6.9, "bond_A": 2.351, "bader_charge_e": 2.22}, "Zr": {"coordination": 6.3, "bond_A": 2.153, "bader_charge_e": 2.69}, "O": {"coordination": 3.2, "bond_A": 2.161, "bader_charge_e": -1.35}}, "mean_anion_shifts_from_fluorite_A": {"tetragonal_along_a": 0.375, "polar_along_c": 0.226, "antipolar_along_c": 0.235}, "mean_stress_in_the_plane_GPa": 10.6}, "gap_eV": {"r²SCAN+rVV10": 3.86, "HSE06": 4.96}}, "uniform_reversal": {"by the tetragonal structure": {"motion": "The threefold oxygens go back through their fluorite sites, and the same layers end polar.", "barrier_meV_per_formula_unit": {"r²SCAN+rVV10": 13.7, "PBEsol": 12.4, "LDA": 20.2}, "HSE06_along_the_band": {"about": "The r²SCAN+rVV10 top is image 24, where the start is 0. HSE06 was run on each inner image whose r²SCAN+rVV10 energy over the start is positive and exceeds 80% of HSE06's at that top, and its highest counts as its top. Its own path wasn't relaxed.", "energy_by_image_meV_per_formula_unit": {"2": -0.3, "3": -5.4, "10": -0.4, "11": 0.8, "12": -3.9, "22": -9.8, "23": 0.7, "24": 5.8, "25": 8.2, "the band's end": 8.9}}, "polarisation_uC_per_cm2": {"r²SCAN+rVV10": 36.3, "PBEsol": 37.8, "LDA": 42.3}, "reversed_state's_energy_meV_per_formula_unit": {"r²SCAN+rVV10": 10.3, "PBEsol": 9.5, "LDA": 11.1}, "no_field": "In r²SCAN+rVV10, PBEsol and LDA the band takes another way, or is too irregular for one.", "r²SCAN+rVV10": {"tetragonal_minimum": "none, so the band may pass by other structures", "note": "A structure on the way lies below both polar states, so they're only metastable against it.", "anions'_mean_travel_against_the_cations_A": 0.445, "effective_charge_of_an_anion_over_that_travel_e": -1.85, "images": {"charge_switched_uC_per_cm2": [0.0, 5.0, 10.3, 15.3, 20.0, 24.6, 28.6, 32.5, 33.1, 33.1, 33.4, 34.1, 35.1, 36.0, 36.6, 36.6, 35.9, 34.7, 37.4, 40.5, 45.2, 50.3, 55.5, 60.6, 65.4, 68.2, 72.6], "energy_meV_per_formula_unit": [0.0, 2.9, 7.0, 6.3, -1.3, -14.0, -26.9, -23.7, -10.4, 2.4, 9.2, 9.1, 5.2, -1.1, -11.3, -23.9, -36.4, -46.9, -43.0, -33.0, -20.4, -6.6, 5.4, 12.2, 13.6, 12.2, 10.3], "largest_force_left_eV_per_A": 0.08}}, "top": {"r²SCAN+rVV10": {"a_b_c_A": [5.435, 5.24, 5.059], "angles_deg": [90.6, 88.0, 90.0], "volume_per_cation_site_A3": 36.0, "by_element": {"Gd": {"coordination": 6.8, "bond_A": 2.332, "bader_charge_e": 2.22}, "Zr": {"coordination": 6.1, "bond_A": 2.138, "bader_charge_e": 2.68}, "O": {"coordination": 3.1, "bond_A": 2.147, "bader_charge_e": -1.35}}, "mean_anion_shifts_from_fluorite_A": {"tetragonal_along_a": 0.385, "polar_along_c": -0.174, "antipolar_along_c": -0.214}, "mean_stress_in_the_plane_GPa": 8.5}, "gap_eV": {"r²SCAN+rVV10": 3.92, "HSE06": 5.02}}}, "with the layers changing roles": {"motion": "The spacer layers turn polar as the polar ones turn into spacers. Halfway is the Pbcn structure, or the tetragonal one where the antipolar shift vanishes.", "barrier_meV_per_formula_unit": {"r²SCAN+rVV10": 5.9, "LDA": 11.1, "HSE06": 0.2}, "HSE06_along_the_band": {"about": "The r²SCAN+rVV10 top is image 3, where the start is 0. HSE06 was run on each inner image whose r²SCAN+rVV10 energy over the start is positive and exceeds 80% of HSE06's at that top, and its highest counts as its top. Its own path wasn't relaxed.", "energy_by_image_meV_per_formula_unit": {"1": -0.1, "2": 0.2, "3": -1.2, "4": -10.8}}, "polarisation_uC_per_cm2": {"r²SCAN+rVV10": 36.1, "LDA": 41.5}, "steepest_slope_as_a_field_there_and_back_MV_per_cm": {"r²SCAN+rVV10": [20.1, 31.7], "LDA": [30.5, 28.2]}, "reversed_state's_energy_meV_per_formula_unit": {"r²SCAN+rVV10": -6.6, "LDA": -3.3}, "antipolar_shift_near_halfway_A": {"r²SCAN+rVV10": 0.26, "LDA": 0.25}, "r²SCAN+rVV10": {"note": "A structure on the way lies below both polar states, so they're only metastable against it.", "anions'_mean_travel_against_the_cations_A": 0.444, "effective_charge_of_an_anion_over_that_travel_e": -1.85, "images": {"charge_switched_uC_per_cm2": [0.0, 3.3, 5.9, 7.9, 14.2, 20.1, 27.0, 34.0, 37.2, 44.1, 53.4, 63.6, 72.1], "energy_meV_per_formula_unit": [0.0, 1.9, 4.8, 5.9, 1.7, -9.4, -26.2, -49.3, -72.8, -53.2, -21.7, -8.1, -6.6], "largest_force_left_eV_per_A": 0.08}}, "top": {"r²SCAN+rVV10": {"a_b_c_A": [5.435, 5.24, 5.056], "angles_deg": [89.7, 91.8, 90.0], "volume_per_cation_site_A3": 35.98, "by_element": {"Gd": {"coordination": 6.9, "bond_A": 2.347, "bader_charge_e": 2.23}, "Zr": {"coordination": 6.1, "bond_A": 2.14, "bader_charge_e": 2.69}, "O": {"coordination": 3.1, "bond_A": 2.15, "bader_charge_e": -1.35}}, "mean_anion_shifts_from_fluorite_A": {"tetragonal_along_a": 0.381, "polar_along_c": 0.18, "antipolar_along_c": 0.227}, "mean_stress_in_the_plane_GPa": 8.9}, "gap_eV": {"r²SCAN+rVV10": 3.99, "HSE06": 5.08}}}, "across the cation planes": {"motion": "The threefold oxygens go on through a plane of cations, by the Pbcm structure. That moves charge the opposite way to the other two routes.", "barrier_meV_per_formula_unit": {"r²SCAN+rVV10": 154.3, "r²SCAN": 176.2, "PBEsol": 154.8, "LDA": 137.6, "HSE06": 200.9}, "polarisation_uC_per_cm2": {"r²SCAN+rVV10": 72.2, "r²SCAN": 75.0, "PBEsol": 71.4, "LDA": 68.9}, "steepest_slope_as_a_field_there_and_back_MV_per_cm": {"r²SCAN+rVV10": [14.7, 13.6], "r²SCAN": [16.1, 15.2], "PBEsol": [15.3, 14.2], "LDA": [14.4, 13.1]}, "reversed_state's_energy_meV_per_formula_unit": {"r²SCAN+rVV10": 13.2, "r²SCAN": 12.8, "PBEsol": 11.6, "LDA": 12.0}, "r²SCAN+rVV10": {"anions'_mean_travel_against_the_cations_A": 0.787, "effective_charge_of_an_anion_over_that_travel_e": -2.09, "images": {"charge_switched_uC_per_cm2": [0.0, 8.7, 19.3, 33.6, 52.0, 73.2, 93.9, 111.9, 125.8, 136.0, 144.3], "energy_meV_per_formula_unit": [0.0, 8.0, 35.9, 82.4, 131.7, 154.1, 132.7, 86.5, 44.6, 20.1, 13.2], "largest_force_left_eV_per_A": 0.05}}, "top": {"r²SCAN+rVV10": {"a_b_c_A": [5.435, 5.24, 4.843], "angles_deg": [89.9, 90.0, 90.0], "volume_per_cation_site_A3": 34.49, "by_element": {"Gd": {"coordination": 7.2, "bond_A": 2.364, "bader_charge_e": 2.21}, "Zr": {"coordination": 6.4, "bond_A": 2.168, "bader_charge_e": 2.67}, "O": {"coordination": 3.2, "bond_A": 2.167, "bader_charge_e": -1.34}}, "mean_anion_shifts_from_fluorite_A": {"tetragonal_along_a": 0.372, "polar_along_c": 0.602, "antipolar_along_c": 0.601}, "mean_stress_in_the_plane_GPa": 12.5}, "gap_eV": {"r²SCAN+rVV10": 3.05, "HSE06": 4.17}}}}, "easiest_uniform_route": {"r²SCAN+rVV10": "with the layers changing roles", "LDA": "with the layers changing roles"}, "lowest_free_path_found": {"search": "PET-MAD relaxed 14 paths, towards 3 reversed states. The one that was kept, by its r²SCAN+rVV10 top, began as the route with the layers changing roles, taken as a moving front. It has 1 high summit in PET-MAD, of which r²SCAN+rVV10 refined 1.", "barrier_meV_per_formula_unit": {"r²SCAN+rVV10": 4.1, "r²SCAN": 1.5, "PBEsol": 3.7, "LDA": 8.6}, "PET-MAD": {"deepest_well_on_the_way_under_both_polar_states_meV_per_formula_unit": 90}, "r²SCAN+rVV10": {"barrier_eV_per_cell": 0.13, "barrier_over_the_lowest_uniform_one": 0.69, "rows_of_oxygen_at_the_top": {"under a fifth of the way": 13, "on their way": 3, "over four fifths of the way": 0}}, "top": {"r²SCAN+rVV10": {"a_b_c_A": [5.435, 5.24, 5.051], "angles_deg": [89.6, 91.6, 90.0], "volume_per_cation_site_A3": 35.95, "by_element": {"Gd": {"coordination": 6.9, "bond_A": 2.348, "bader_charge_e": 2.23}, "Zr": {"coordination": 6.1, "bond_A": 2.142, "bader_charge_e": 2.69}, "O": {"coordination": 3.1, "bond_A": 2.151, "bader_charge_e": -1.35}}, "mean_anion_shifts_from_fluorite_A": {"tetragonal_along_a": 0.379, "polar_along_c": 0.179, "antipolar_along_c": 0.222}, "mean_stress_in_the_plane_GPa": 9.2}, "gap_eV": {"r²SCAN+rVV10": 4.09, "HSE06": 5.19}}}, "changes": {"from": "ZrO2 with Gd on 6.25% of the cation sites and compensating vacancies on 1.56% of the O sites, as a (001) film at 0% biaxial strain", "the barrier to uniform reversal by the tetragonal structure, in meV per formula unit": {"r²SCAN+rVV10": -14.6, "PBEsol": -15.9, "methods_agree_on_the_sign": "yes among these, but there is no value in r²SCAN"}, "the barrier to uniform reversal with the layers changing roles, in meV per formula unit": "Not compared, as the two cases' bands pass by different structures halfway.", "the barrier to uniform reversal across the cation planes, in meV per formula unit": {"r²SCAN+rVV10": 6.5, "r²SCAN": 15.6, "PBEsol": 4.0, "LDA": -10.4, "HSE06": 18.9, "methods_agree_on_the_sign": "no"}, "the barrier on the lowest free path found, in meV per formula unit": {"r²SCAN+rVV10": -14.4, "r²SCAN": -17.0, "PBEsol": -15.3, "LDA": -7.5, "methods_agree_on_the_sign": "yes"}, "the polarisation that reverses by the tetragonal structure, in μC/cm²": {"r²SCAN+rVV10": -11.3, "PBEsol": -10.8, "LDA": -7.2, "methods_agree_on_the_sign": "yes among these, but there is no value in r²SCAN"}, "the polarisation that reverses across the cation planes, in μC/cm²": {"r²SCAN+rVV10": 4.4, "r²SCAN": 6.2, "PBEsol": 3.8, "LDA": 0.5, "methods_agree_on_the_sign": "yes"}}, "r²SCAN+rVV10_structure_at_the_top_with_the_layers_changing_roles": {"cell_A": [[10.87, 0.0, 0.0], [0.0, 10.481, 0.0], [-0.311, 0.057, 10.107]], "fractional_positions": {"Gd": "0.0096 0.0132 0.0127; 0.2371 0.5060 0.2502", "Zr": "0.0139 0.0029 0.5008; 0.0067 0.2522 0.2716; 0.9859 0.2443 0.7530; 0.0090 0.5080 0.9954; 0.0181 0.5105 0.5036; 0.9850 0.7404 0.2488; 0.9857 0.7523 0.7619; 0.2387 0.9925 0.2645; 0.2329 0.0044 0.7538; 0.2682 0.2346 0.0022; 0.2641 0.2376 0.4996; 0.2370 0.4931 0.7633; 0.2587 0.7399 0.9960; 0.2727 0.7402 0.5086; 0.5167 0.0085 0.0028; 0.5136 0.0126 0.4948; 0.4848 0.2547 0.2535; 0.4835 0.2465 0.7486; 0.5118 0.5070 0.9975; 0.5163 0.5133 0.5036; 0.4797 0.7478 0.2470; 0.4876 0.7566 0.7627; 0.7354 0.9976 0.2602; 0.7309 0.0032 0.7458; 0.7584 0.2328 0.9864; 0.7643 0.2419 0.4945; 0.7238 0.5278 0.2618; 0.7374 0.4950 0.7546; 0.7615 0.7394 0.9946; 0.7715 0.7441 0.5058", "O": "0.1621 0.1336 0.1338; 0.1140 0.1274 0.3788; 0.1464 0.1337 0.6236; 0.1136 0.1474 0.8727; 0.0528 0.4050 0.1646; 0.1559 0.3790 0.4163; 0.0663 0.4000 0.6749; 0.1737 0.4023 0.9315; 0.1250 0.6511 0.1164; 0.1044 0.6411 0.3791; 0.1672 0.6149 0.6176; 0.1073 0.6322 0.8664; 0.0714 0.9033 0.1960; 0.1825 0.9015 0.4362; 0.0682 0.9021 0.6717; 0.1733 0.8948 0.9143; 0.4105 0.1185 0.1217; 0.3619 0.1183 0.3716; 0.3974 0.1154 0.6216; 0.3598 0.1087 0.8736; 0.3346 0.3432 0.1595; 0.4204 0.3585 0.4157; 0.3182 0.3461 0.6664; 0.4223 0.3536 0.9100; 0.3939 0.6135 0.1208; 0.3690 0.6222 0.3816; 0.4162 0.6290 0.6263; 0.3561 0.6132 0.8730; 0.3163 0.8426 0.1680; 0.4240 0.8611 0.4110; 0.3210 0.8488 0.6772; 0.4250 0.8481 0.9285; 0.6597 0.1238 0.1183; 0.6112 0.1405 0.3712; 0.6461 0.1380 0.6213; 0.6065 0.1385 0.8723; 0.5925 0.3974 0.1618; 0.6706 0.4033 0.4149; 0.5677 0.4010 0.6685; 0.6725 0.3982 0.9187; 0.6337 0.6463 0.1267; 0.6125 0.6441 0.3744; 0.6634 0.6252 0.6211; 0.6064 0.6336 0.8750; 0.5694 0.9042 0.1742; 0.6774 0.9037 0.4255; 0.5681 0.9049 0.6654; 0.6698 0.8951 0.9103; 0.8964 0.1776 0.1263; 0.8623 0.1109 0.3744; 0.8971 0.1165 0.6231; 0.8505 0.1099 0.8715; 0.9116 0.3580 0.4058; 0.8187 0.3475 0.6630; 0.9156 0.3521 0.9155; 0.8763 0.6015 0.1263; 0.8583 0.6163 0.3774; 0.9126 0.6259 0.6223; 0.8550 0.6087 0.8719; 0.8221 0.8539 0.1623; 0.9254 0.8495 0.4175; 0.8206 0.8519 0.6702; 0.9187 0.8352 0.9236"}}, "notes_on_the_results": {"doubts": ["In r²SCAN, the reversed state of the route by the tetragonal structure relaxed to a structure nearer to the monoclinic phase. It ended 0.12 Å rms from the pure monoclinic phase, with 0 atoms over 0.7 Å from its sites, and 13% of the way to the tetragonal phase.", "In r²SCAN+rVV10 the band by the tetragonal structure passes through a structure 47 meV per formula unit below both polar states. The barrier that is given counts from the start, and the climb out of that structure is larger.", "On the route by the tetragonal structure none of HSE06's inner points lies above the end, so it's given no barrier.", "In r²SCAN, the reversed state of the route with the layers changing roles relaxed to a structure nearer to the monoclinic phase. It ended 0.12 Å rms from the pure monoclinic phase, with 0 atoms over 0.7 Å from its sites, and 13% of the way to the tetragonal phase.", "In PBEsol, the reversed state of the route with the layers changing roles relaxed to a structure nearer to the monoclinic phase. It ended 0.11 Å rms from the pure monoclinic phase, with 0 atoms over 0.7 Å from its sites, and 11% of the way to the tetragonal phase.", "In r²SCAN+rVV10 the band with the layers changing roles passes through a structure 66 meV per formula unit below both polar states. The barrier that is given counts from the start, and the climb out of that structure is larger.", "In PET-MAD the free path passes through a structure 90 meV per formula unit below both polar states. The barrier that is given counts from the start, and the climb out of that structure is larger.", "The structure found as the free path's top lies no higher than an end of its path in HSE06 (-1.7 meV per formula unit), so it's no top there, and isn't given as a barrier."]}, "run_times": ["tighter r²SCAN+rVV10 relaxations of the phases in our DFT code, 6 runs (95 atoms): 48 to 187 s each on 8 vCPUs (AMD EPYC, Intel Xeon).", "one route's r²SCAN+rVV10 relaxations and elastic bands in our DFT code, with starts and steps from PET-MAD, 3 runs (95 atoms): 807 to 5,444 s each on 8 vCPUs (AMD EPYC, Intel Xeon).", "a search for paths with PET-MAD, and its r²SCAN+rVV10 saddles in our DFT code, 2 runs (95 atoms): 1,080 to 1,220 s each on 16 vCPUs (AMD EPYC).", "r²SCAN+rVV10 single points in our DFT code, with a search for lower electronic states and Bader charges (95 atoms): 1,354 s on 8 vCPUs (AMD EPYC).", "the phases, bands and saddle relaxed again in r²SCAN, in our DFT code, with steps from PET-MAD (95 atoms): 1,315 s on 8 vCPUs (Intel Xeon).", "tighter r²SCAN relaxations of the phases in our DFT code (95 atoms): 237 s on 8 vCPUs (AMD EPYC).", "r²SCAN single points in our DFT code, with a search for lower electronic states (95 atoms): 548 s on 8 vCPUs (Intel Xeon).", "the phases, bands and saddle relaxed again in PBEsol, in our DFT code, with steps from PET-MAD (95 atoms): 1,288 s on 8 vCPUs (AMD EPYC).", "tighter PBEsol relaxations of the phases in our DFT code (95 atoms): 521 s on 8 vCPUs (Intel Xeon).", "PBEsol single points in our DFT code, with a search for lower electronic states (95 atoms): 642 s on 8 vCPUs (Intel Xeon).", "the phases, bands and saddle relaxed again in LDA, in our DFT code, with steps from PET-MAD (95 atoms): 4,074 s on 8 vCPUs (Intel Xeon).", "tighter LDA relaxations of the phases in our DFT code (95 atoms): 201 s on 8 vCPUs (Intel Xeon).", "LDA single points in our DFT code, with a search for lower electronic states (95 atoms): 337 s on 8 vCPUs (AMD EPYC).", "HSE06 single points in our DFT code, with a search for lower electronic states (95 atoms): 2,401 s on 16 vCPUs (Intel Xeon).", "r²SCAN+rVV10 single points in our DFT code, with a search for lower electronic states and Berry phases (95 atoms): 2,446 s on 8 vCPUs (AMD EPYC).", "r²SCAN single points in our DFT code, with a search for lower electronic states and Berry phases (95 atoms): 573 s on 8 vCPUs (AMD EPYC).", "PBEsol single points in our DFT code, with a search for lower electronic states and Berry phases (95 atoms): 3,684 s on 8 vCPUs (Intel Xeon).", "LDA single points in our DFT code, with a search for lower electronic states and Berry phases (95 atoms): 1,899 s on 8 vCPUs (Intel Xeon).", "HSE06 single points in our DFT code, with a search for lower electronic states, 3 runs (95 atoms): 23 to 69 s each on one H100."]}